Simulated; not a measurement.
{"material": "amorphous Ge₂₂Te₄₃S₃₅", "family": "infrared chalcogenide glasses", "design": {"base": "Te", "second": "Ge", "second_percent": 22, "third": "S", "third_percent": 35, "fourth": null, "fourth_percent": 0}, "nominal_atomic_percent": {"Ge": 22.0, "S": 35.0, "Te": 43.0}, "method": "One cell of this glass, which learned potentials quenched from the melt and DFT then relaxed. One cell's values scatter about the glass's. The melts were cooled under a load, which was chosen to bring six trial glasses near their measured densities. So fast a quench leaves more disorder than a real glass has, and the composition may really crystallise or unmix. VASP then calculated the cells in r²SCAN+rVV10 at one k-point, without spin. A cell counts as relaxed if no force is over 0.15 eV/Å. A learned potential proposes how the ions follow a strain or a field, and directions in which it slides are pinned. That can leave one cell's modulus a fifth too high. The moduli are Voigt's averages, an upper bound. Neighbours are counted within 0.4 Å of the sum of their covalent radii but not across four-membered rings, and their means are over the atoms. The mean bond length averages each kind of bond's median. The formation energy is from the elements' crystals and molecules, whose runs had their own cutoff and k-meshes, with no correction. The electrons' responses are plain r²SCAN's. The spectrum is of independent electrons on a finer mesh, with the empty bands raised by HSE06's shift. Tauc's line is fitted where α is 100,000 to 400,000 per cm. The index is at 1550 nm, from that spectrum alone. The index leaves out the defects' absorption, below the Tauc gap or under 0.25 eV in r²SCAN. A nearly gapless cell's index can be a fifth from the others'.", "check_against_measurements": {"summary": "Against measurements on chalcogenide films and glasses, this method's mean error, and its root-mean-square error in a change, were: density 3% low and 4% (32 cases, and 1 with no value); Young's modulus 14% low and 20% (32 cases); index 7% high and 11% (18 cases); dielectric constant κ 4% high and 24% (8 cases, and 2 with no value); Tauc gap 22% low and 29% (27 cases). Over amorphous materials of all sorts, they were 1% high and 2% for 50 bond lengths, and 1% high and 13% for 53 coordination numbers. Between like materials the Tauc gap did no better than predicting no change. There were too few cases to judge dielectric constant κ. No formation energy or thermal conductivity was compared.", "properties": {"density": {"bar": "met", "least_change_taken_as_resolved": "10%"}, "Young's modulus": {"bar": "missed, with an error in a change of 20%, against a bar of 13% and 44% for predicting no change", "least_change_taken_as_resolved": "22%"}, "refractive index": {"bar": "missed, with an error in a change of 11%, against a bar of 3.5% and 22% for predicting no change", "least_change_taken_as_resolved": "13%"}, "mean bond length": {"bar": "missed, with an error in a change of 2.7% among films, against a bar of 2% and 22% for predicting no change", "least_change_taken_as_resolved": "4%"}, "mean coordination number": {"bar": "missed, with an error in a change of 13% (15% among films), against a bar of 10% and 69% for predicting no change", "least_change_taken_as_resolved": "17%"}}, "failed": {"Tauc gap, between like materials": "an error in a change of 29%, against a bar of 9% and 24% for predicting no change"}}, "caution": "Some of these results are doubtful; see the notes after them.", "atoms_in_the_cell": {"Ge": 22, "S": 35, "Te": 43}, "density_g_per_cm3": 4.19, "youngs_modulus_gpa": 15.887, "mean_coordination": 2.46, "mean_bond_length_angstrom": 2.452, "formation_energy_ev_per_atom": -0.09, "static_dielectric_constant": 13.206, "refractive_index": 3.03, "tauc_gap_ev": 0.951, "bulk_modulus_gpa": 12.862, "shear_modulus_gpa": 6.138, "electronic_dielectric_constant": 8.528, "hse06_gap_between_levels_at_gamma_ev": 1.114, "failures": [], "structure_from_the_learned_potential": {"cubic_cell_side_angstrom": 14.677, "positions_angstrom": {"Ge": [[13.381, 13.414, 10.757], [14.494, 11.089, 9.354], [3.184, 3.071, 11.191], [7.714, 7.858, 0.89], [14.497, 2.222, 11.628], [2.597, 13.332, 0.737], [6.451, 8.003, 3.581], [0.909, 7.401, 13.876], [4.056, 7.885, 12.35], [6.705, 9.01, 12.565], [14.441, 5.168, 1.582], [8.323, 0.76, 12.389], [3.778, 0.756, 8.659], [4.997, 1.076, 13.494], [13.838, 8.702, 11.843], [13.305, 3.11, 14.553], [2.052, 12.371, 3.422], [10.038, 13.56, 3.192], [7.559, 14.35, 0.872], [2.107, 12.888, 6.858], [2.271, 6.371, 9.478], [13.974, 14.551, 14.181]], "S": [[3.065, 0.889, 10.758], [8.36, 13.558, 13.615], [0.712, 9.54, 13.254], [5.56, 8.2, 1.545], [2.948, 6.54, 13.729], [3.55, 13.201, 8.489], [4.728, 9.905, 13.07], [8.595, 8.138, 2.934], [9.058, 2.601, 13.35], [12.284, 4.835, 0.9], [3.868, 3.008, 13.361], [14.26, 8.885, 9.648], [0.625, 12.253, 11.057], [0.445, 7.272, 1.409], [9.299, 0.566, 1.944], [3.951, 13.722, 13.689], [2.975, 11.308, 1.678], [6.203, 0.866, 11.631], [7.494, 9.69, 10.594], [12.506, 12.094, 9.164], [12.563, 2.931, 12.47], [0.894, 0.886, 13.031], [3.284, 11.911, 5.201], [1.117, 3.946, 11.149], [3.156, 8.318, 10.43], [1.095, 10.991, 7.536], [13.126, 1.233, 1.082], [8.228, 9.479, 14.105], [0.484, 12.804, 0.168], [6.253, 1.484, 0.592], [6.453, 12.773, 1.929], [6.071, 6.883, 12.348], [2.39, 14.468, 2.654], [14.124, 6.557, 12.41], [0.701, 3.946, 14.647]], "Te": [[8.394, 5.473, 0.043], [13.049, 10.511, 1.157], [11.861, 3.035, 8.751], [11.359, 14.494, 5.137], [7.935, 4.604, 6.411], [10.55, 11.197, 2.249], [9.833, 5.073, 8.365], [0.266, 3.76, 3.664], [8.003, 12.367, 7.7], [11.661, 8.416, 0.129], [6.308, 1.127, 8.301], [9.135, 8.469, 6.218], [4.376, 4.537, 9.432], [3.597, 2.713, 3.251], [11.373, 9.439, 12.262], [9.523, 2.277, 5.449], [10.801, 3.636, 3.375], [2.347, 2.265, 7.139], [13.064, 3.377, 6.257], [11.588, 7.15, 6.295], [9.624, 0.468, 10.179], [5.545, 7.755, 7.327], [8.973, 3.856, 11.052], [12.619, 7.836, 3.828], [11.964, 13.619, 12.883], [0.717, 0.224, 6.045], [14.174, 12.139, 3.988], [6.028, 9.756, 5.471], [1.766, 5.77, 5.278], [8.863, 7.809, 9.683], [10.088, 6.418, 11.782], [2.78, 7.825, 7.164], [6.199, 1.929, 4.029], [14.224, 9.66, 5.197], [10.0, 11.179, 6.2], [8.212, 4.32, 2.486], [7.883, 12.153, 3.905], [5.285, 5.912, 4.603], [8.815, 12.456, 10.288], [5.651, 0.021, 5.848], [4.517, 4.968, 2.069], [14.624, 5.416, 7.385], [14.067, 0.913, 9.45]]}}, "structure_relaxed_by_dft": {"cubic_cell_side_angstrom": 14.816, "positions_angstrom": {"Ge": [[13.742, 13.351, 10.5], [0.327, 11.094, 9.182], [3.082, 2.966, 11.281], [7.713, 8.018, 1.319], [14.508, 2.031, 11.507], [2.582, 13.332, 0.494], [6.274, 8.012, 3.92], [0.796, 7.251, 13.911], [4.099, 7.94, 12.77], [6.631, 9.253, 13.296], [14.475, 4.901, 1.506], [8.275, 0.986, 12.439], [3.806, 0.957, 8.529], [4.937, 1.018, 13.568], [14.219, 8.718, 11.712], [13.42, 2.808, 14.577], [2.174, 12.615, 3.267], [10.008, 13.685, 3.002], [7.563, 14.629, 0.752], [2.415, 13.007, 6.74], [2.453, 6.424, 10.013], [14.137, 14.38, 14.003]], "S": [[3.089, 0.831, 10.641], [8.437, 13.905, 13.636], [0.774, 9.426, 13.364], [5.5, 8.047, 1.803], [2.858, 6.4, 13.833], [3.905, 13.538, 8.292], [4.53, 9.974, 13.627], [8.461, 8.272, 3.413], [8.755, 2.914, 13.459], [12.341, 4.345, 0.941], [3.652, 2.83, 13.479], [0.19, 8.885, 9.613], [0.958, 12.405, 10.857], [0.127, 7.072, 1.241], [9.311, 0.655, 1.864], [4.019, 13.756, 13.65], [3.1, 11.43, 1.606], [6.15, 0.884, 11.695], [7.719, 10.044, 11.493], [13.079, 11.928, 8.878], [12.623, 2.714, 12.502], [0.846, 0.646, 12.82], [3.652, 12.488, 4.933], [0.988, 3.797, 11.116], [3.642, 8.329, 10.681], [1.705, 10.984, 7.422], [13.27, 0.823, 0.816], [8.079, 9.82, 0.063], [0.548, 12.637, 14.626], [6.145, 1.545, 0.54], [6.561, 12.932, 1.735], [6.162, 7.074, 13.086], [2.229, 14.64, 2.27], [14.241, 6.545, 12.276], [0.672, 3.655, 14.76]], "Te": [[8.925, 5.934, 0.369], [12.923, 10.603, 1.081], [11.38, 3.911, 8.799], [11.727, 14.753, 4.604], [7.353, 3.707, 6.72], [10.62, 11.196, 2.493], [9.076, 5.358, 8.196], [0.285, 3.853, 3.778], [7.802, 12.366, 8.378], [11.688, 8.677, 14.414], [6.453, 1.588, 8.414], [9.485, 9.01, 6.564], [4.473, 4.517, 9.804], [3.681, 2.683, 3.635], [11.76, 9.555, 11.804], [10.087, 2.072, 5.384], [10.435, 4.504, 4.132], [2.106, 2.182, 7.053], [12.849, 3.835, 6.441], [12.071, 8.05, 6.931], [9.735, 0.964, 10.282], [5.64, 7.703, 7.559], [8.637, 4.165, 11.306], [12.84, 8.038, 4.249], [12.24, 13.284, 12.622], [0.682, 14.781, 6.012], [14.597, 11.981, 4.073], [5.742, 9.781, 5.795], [1.716, 5.818, 5.445], [8.389, 8.075, 10.278], [10.266, 6.547, 11.648], [2.859, 7.627, 7.587], [6.361, 1.791, 4.083], [0.434, 9.201, 4.507], [9.628, 11.765, 6.383], [8.171, 4.357, 2.466], [7.747, 12.51, 3.907], [5.144, 5.827, 4.8], [9.645, 13.009, 10.32], [6.829, 14.697, 6.045], [4.464, 4.887, 2.235], [14.531, 5.838, 7.47], [13.867, 0.839, 9.32]]}}, "notes_on_the_results": {"known_limit": "A later test found that the cells of amorphous Ge₂₂Te₄₃S₃₅ have partly unmixed. On average, Te is 67% of the atoms in a cell's richer half and 22% in the other, where a random mix would give about 51% and 35%. The means over the cells may therefore depend on their size, and needn't be a uniform film's. "}, "run_times": ["melt and quench on a learned NEP in LAMMPS, and an anneal on PET-MAD-S 1.6, 6 runs (100 atoms): 1,112 to 1,171 s each on 4 vCPUs (AMD EPYC).", "r²SCAN+rVV10 relaxation in VASP, 6 runs (100 atoms): 640 to 2,071 s each on 16 vCPUs (AMD EPYC, Intel Xeon).", "r²SCAN response to a field in VASP, with no result: 148 s on 16 vCPUs (AMD EPYC).", "r²SCAN+rVV10 elastic constants in VASP, 6 runs (100 atoms): 865 to 2,095 s each on 16 vCPUs (AMD EPYC, Intel Xeon).", "HSE06 levels in VASP, 4 runs (100 atoms): 163 to 359 s each on 16 vCPUs (AMD EPYC).", "r²SCAN optical spectrum in VASP, 4 runs (100 atoms): 491 to 1,367 s each on 16 vCPUs (AMD EPYC, Intel Xeon).", "r²SCAN response to a field in VASP, 3 runs (100 atoms): 2,900 to 4,279 s each on 16 vCPUs (AMD EPYC, Intel Xeon).", "r²SCAN+rVV10 force constants in VASP, 2 runs (100 atoms): 846 to 888 s each on 16 vCPUs (AMD EPYC)."]}